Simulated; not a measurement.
{"formula": "C6H17AsN2O5", "space_group": "P-1", "property": "effective masses", "method": {"name": "r²SCAN+rVV10 without spin–orbit coupling or phonons, as the bare bands' conductivity masses, averaged over each edge's carriers at 300 K", "program": "The DFT code and BoltzTraP2 26.3.1"}, "notes": ["A carrier's mass is the harmonic mean over directions.", "The distance to the next band is the least at one k-point, among the states within 0.1 eV of the edge.", "A density-of-states mass gives the effective density of states at 300 K, and can lie under the conductivity mass where a band isn't parabolic.", "Coordinates of k are in the reciprocal axes of the conventional cell.", "The remaining notes are on the crystal's structure and ground state.", "In a crystal of molecules, the gap in r²SCAN+rVV10 was typically 35 to 45% narrower than by G₀W₀ in our tests."], "caution": "Some of these results are doubtful; see the notes after them.", "values": {"electron_mass_mₑ": 0.9, "electron_masses_by_direction_mₑ": {"at 6° from c": 0.77, "at 11° from a": 0.92, "at 8° from the normal to the ac plane": 1.1}, "electron_density_of_states_mass_mₑ": 0.87, "effective_density_of_conduction_states_at_300_K_per_cm3": 2e+19, "conduction_bottom_at": "Γ", "distance_to_the_next_conduction_band_eV": 0.78, "hole_mass_mₑ": 18, "hole_masses_by_direction_mₑ": {"at 22° from [01−1]": 11, "at 20° from the normal to the ac plane": 21, "at 12° from a": 34}, "hole_density_of_states_mass_mₑ": 14, "effective_density_of_valence_states_at_300_K_per_cm3": 1.3e+21, "valence_top_at": "zone-boundary point k = (0.5, 0, 0)", "distance_to_the_next_valence_band_eV": 0.0}, "structure": {"cell": {"a": 6.801, "b": 8.844, "c": 9.202, "alpha": 91.27, "beta": 103.34, "gamma": 111.56}, "sites": [["C", "2i", 0.0234, 0.1035, 0.1607], ["C", "2i", 0.0265, 0.6415, 0.8498], ["C", "2i", 0.0653, 0.3928, 0.3224], ["C", "2i", 0.0842, 0.1229, 0.3339], ["C", "2i", 0.2573, 0.8436, 0.6634], ["C", "2i", 0.3235, 0.8897, 0.8353], ["H", "2i", 0.0061, 0.4757, 0.3711], ["H", "2i", 0.0159, 0.0061, 0.3769], ["H", "2i", 0.0371, 0.2584, 0.5054], ["H", "2i", 0.0543, 0.0258, 0.8827], ["H", "2i", 0.105, 0.4102, 0.0946], ["H", "2i", 0.1488, 0.5885, 0.8872], ["H", "2i", 0.1164, 0.7846, 0.2407], ["H", "2i", 0.1677, 0.1598, 0.1184], ["H", "2i", 0.2099, 0.8344, 0.0971], ["H", "2i", 0.2435, 0.4415, 0.356], ["H", "2i", 0.2599, 0.1778, 0.3842], ["H", "2i", 0.3101, 0.9504, 0.6035], ["H", "2i", 0.3184, 0.7536, 0.6303], ["H", "2i", 0.3866, 0.0219, 0.8636], ["H", "2i", 0.4484, 0.845, 0.8893], ["H", "2i", 0.4178, 0.7646, 0.2787], ["H", "2i", 0.4664, 0.3874, 0.1027], ["As", "2i", 0.3505, 0.3528, 0.7768], ["O", "2i", 0.0919, 0.3019, 0.6785], ["O", "2i", 0.2523, 0.8386, 0.2089], ["O", "2i", 0.3844, 0.29, 0.9455], ["O", "2i", 0.4661, 0.2742, 0.6616], ["O", "2i", 0.4825, 0.5632, 0.7877], ["N", "2i", 0.0132, 0.7662, 0.6144], ["N", "2i", 0.1323, 0.8188, 0.8974]], "relaxed_in": "r²SCAN+rVV10", "starting_structure": "a measured one from the Crystallography Open Database"}, "ground_state": {"method": "r²SCAN+rVV10", "program": "dft", "energy_above_hull_meV_per_atom": 143, "magnetic_order": "none"}, "notes_on_the_results": {"on_the_method": {"known_error": "We have no test on crystals of molecules or on bands as narrow as its holes', whose masses depend strongly on the functional, and whose real carriers often hop as small polarons."}}, "run_times": {"this_property": ["r²SCAN+rVV10 single point with band energies, 6 runs (62 atoms, 24 k-points): from 7 s (bands at 1 k-point) to 38 s (bands at 320 k-points) on 16 vCPUs, summing to 2.4 min.", "BoltzTraP2, band interpolation and Boltzmann transport (62 atoms, 3 bands, 478 irreducible k-points): 5 s on 4 vCPUs (Intel Xeon).", "Together these used 39 vCPU-minutes."]}}